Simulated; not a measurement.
{"formula": "NbWMn4", "space_group": "P-3m1", "property": "relaxed structure and formation energy", "method": {"name": "r²SCAN", "program": "dft", "known_error": "On magnetic metals in our tests, it missed measured formation enthalpies by 0.08 eV per atom and volumes by 2% on average. Its competing phases and elements may have used any of our builds. Put on one zero, their energies agreed within 0.13 meV per atom in nine of ten, but about one magnetic run in fifty ended in another state."}, "notes": ["A learned potential took the relaxation's first steps, and DFT finished it. No distortion of lower symmetry was looked for, except any that an order of spins or orbitals brings, so the crystal may be unstable against one.", "The values with spin–orbit coupling rest on a further run, with no atom moved and the spins started along c. All the others leave it out.", "The hull is built from a list of measured and predicted phases of these elements, in the same method. Most of those were relaxed by a learned potential and then loosely by DFT, which in a few left the potential's cell as it was.", "In our tests the cohesive energies of 22 transition metals missed by 0.4 eV per atom on average, and a compound carries its elements' errors in proportion.", "The states at the Fermi level are averaged over about 0.1 eV.", "A label such as Mn1 counts that element's sites, in the structure's order.", "The formation energy is relative to bcc Nb, bcc W and antiferromagnetic δ-Mn (lower in r²SCAN than its usual form).", "Our list of phases has no other structure of this formula, so none was compared.", "A non-collinear magnetic order, of which none was calculated, may be lower.", "r²SCAN can give a metal moments that are too large, or that the real one lacks, and can choose the wrong order."], "caution": "Some of these results are doubtful; see the notes after them.", "values": {"formation_energy_eV_per_atom": 0.032, "energy_above_hull_meV_per_atom": 58, "cohesive_energy_eV_per_atom": 4.52, "band_gap_eV": 0.0, "states_at_fermi_level_per_eV_per_atom": 0.71, "unenhanced_sommerfeld_coefficient_mJ_per_K2_per_mol_of_atoms": 1.68, "density_g_per_cm3": 9.82, "volume_Å3_per_atom": 14.0, "magnetic_order": "antiferromagnetic", "kind_of_order_is_decided_in_this_method": true, "net_moment_μB_per_formula_unit": 0.0, "formation_energy_with_spin_orbit_eV_per_atom": 0.033, "band_gap_with_spin_orbit_eV": 0.0, "states_at_fermi_level_with_spin_orbit_per_eV_per_atom": 0.7, "dimensions_of_bonding": 3, "is_polar": false, "nearest_neighbours_Å": {"Mn–Mn": 2.39, "W–Mn": 2.82, "Nb–Mn": 2.85}, "neighbours": {"Nb": "12 Mn (6 at 2.85, 3 at 2.92 and 3 at 2.95 Å), 1 W at 2.85 Å and 3 Nb at 3.10 Å", "W": "12 Mn (3 at 2.82, 6 at 2.86 and 3 at 2.90 Å), 1 Nb at 2.85 Å and 3 W at 3.03 Å", "Mn1": "6 Mn at 2.50 Å and 6 Nb at 2.92 Å [icosahedron]", "Mn2": "6 Mn at 2.45 Å and 6 W at 2.90 Å [icosahedron]", "Mn3": "6 Mn at 2.39 to 2.56 Å, 3 W (1 at 2.82 and 2 at 2.86 Å) and 3 Nb (2 at 2.85 and 1 at 2.95 Å) [icosahedron]"}, "lowest_mixture_of_other_formulas": [{"formula": "Mn", "share_of_atoms": 0.444}, {"formula": "NbMn2", "space_group": "Ama2", "share_of_atoms": 0.333, "formation_energy_eV_per_atom": -0.037}, {"formula": "NbW3", "space_group": "Fm-3m", "share_of_atoms": 0.222, "formation_energy_eV_per_atom": -0.062, "structure_is_by_analogy": true}], "energy_above_that_mixture_meV_per_atom": 58}, "structure": {"cell": {"a": 4.949, "c": 7.916}, "sites": [["Nb", "2d", "1/3", "2/3", 0.0758], ["W", "2d", "1/3", "2/3", 0.4359], ["Mn", "1a", 0, 0, 0], ["Mn", "1b", 0, 0, 0.5], ["Mn", "6i", 0.1726, 0.8274, 0.7461]], "relaxed_in": "r²SCAN", "before_relaxation": {"source": "a guess, made by putting other elements into another crystal's structure, and relaxing or resizing it with learned potentials", "space_group": "P-3m1", "cell": {"a": 4.825, "c": 7.93}, "sites": [["Nb", "2d", "1/3", "2/3", 0.0736], ["W", "2d", "1/3", "2/3", 0.4471], ["Mn", "1a", 0, 0, 0], ["Mn", "1b", 0, 0, 0.5], ["Mn", "6i", 0.1677, 0.8323, 0.7458]]}}, "notes_on_the_results": {"notes": ["The relaxed crystal is itself among the listed phases, one built by analogy with a form of TaWFe₄.", "In its magnetic order, a distortion strains the crystal by up to 0.9% and shifts atoms by up to 0.07 Å, which is averaged out in the structure that is given."]}, "run_times": {"relaxation_and_ground_state": ["The learned potential PET-OMat, first guess at the structure, which DFT may not use (12 atoms): 7 s on 4 vCPUs (AMD EPYC).", "r²SCAN single point, 2 runs (12 atoms, spin-polarised): 55 s (288 k-points, light settings) and 2.5 min (75 k-points) on 4 vCPUs (AMD EPYC).", "r²SCAN single point (12 atoms, 320 k-points, spin-polarised, light settings): 96 s on 16 vCPUs (AMD EPYC).", "r²SCAN relaxation, 5 runs (spin-polarised): from 20 s (12 atoms, 288 k-points, 8 steps) to 79 s (12 atoms, 243 k-points, 12 steps) on 16 vCPUs (AMD EPYC), summing to 4.6 min.", "r²SCAN single point, 14 runs (12 atoms, light settings): from 16 s (320 k-points) to 32 s (288 k-points, spin-polarised) on 4 vCPUs (AMD EPYC), summing to 5.7 min.", "r²SCAN single point, 31 runs (spin-polarised): from 12 s to 63 s (both of those: 12 atoms, 320 k-points, light settings) on 16 vCPUs, summing to 16 min.", "r²SCAN single point, with its SCF unconverged (12 atoms, 320 k-points, spin-polarised, light settings): 3.7 min on 4 vCPUs (AMD EPYC).", "r²SCAN single point with band energies (24 atoms, 280 k-points, bands at 210 k-points, spin-polarised): 1.9 min on 16 vCPUs (AMD EPYC).", "r²SCAN single point with density of states (24 atoms, 54 k-points, 432-point k-mesh for the density of states, spin-polarised): 47 s on 16 vCPUs (AMD EPYC).", "r²SCAN+SOC single point with density of states (24 atoms, 54 k-points, 432-point k-mesh for the density of states): 2.1 min on 16 vCPUs (AMD EPYC).", "Together these used 8.1 vCPU-hours."]}}